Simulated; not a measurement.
{"property": "binding energies and charge levels of a defect pair", "host": "monoclinic ZrO₂", "formula": "ZrO2", "space_group": "P2_1/c", "defect": "Ca on a site of Zr next to Ti on a site of Zr", "symbol": "Ca_Zr–Ti_Zr", "method": "The defects' values and the gaps are calculated by DFT, and not measured. The main ones are the hybrid HSE06's, with PBE0's and r²SCAN's beside them where those were obtained. The program is the DFT code, a plane-wave PAW code, at 420 eV, with one mean-value k-point in each supercell. In every functional the cell is held at r²SCAN's lattice, and the host's sites and the distances between them are r²SCAN's. At each charge r²SCAN relaxed many starts in the small cell (sites, bonds made or broken, spins and random moves), and the best of those in the main cell. HSE06 then relaxed the best few at the charges that might be stable, with further starts where a carrier might settle on one atom. PBE0, whose gap is wider, relaxed HSE06's lowest states again. Charged cells have Kumagai and Oba's correction (Phys. Rev. B 89, 195205), by our own code, with the static permittivity. Band edges are the perfect crystal's in the same functional, a hybrid's from a coarse mesh plus r²SCAN's change to a fine one, and they aren't shifted to the measured gap. As a check of the size, r²SCAN's lowest structures were relaxed again in the large cell. There is no spin–orbit coupling, dispersion term or vibrational energy. Each run's spin is collinear and fixed. Open shells with no net spin were tried only on dangling bonds in a covalent crystal, or where some moments had turned over by themselves. Holes on separate anions were mostly tried only with parallel spins, so their net spin is undecided.", "known_error": "Against 60 measured levels of pairs, most of them in Si and none a deep one in an oxide, this method's HSE06 missed by 0.09 eV on average and by at most 0.42, so close levels or spins may be in the wrong order, and 14 of the 60 came out metastable or at or beyond a band's edge. Against 18 measured binding energies HSE06 missed by 0.21 eV on average and by at most 0.74, nearly always binding too strongly. Other functionals' values weren't checked against measurements. Levels in wide-gap oxides and nitrides are probably less sure, since they move with the share of exact exchange. The large cell moved about 95% of r²SCAN's levels and bindings by 0.09 eV or less, though it tends to move a layered host's further. Searching 61 defects again, with three times the random moves, found a lower state in HSE06 for 5 of them, by 0.2 to 0.5 eV, and at 7 of 183 stable charges.", "definitions": "The two parts are nearest neighbours of their kinds of site, and an interstitial lies beside its partner or on an atom beside it. A binding energy is the separate parts' energy less the pair's, so it's positive where they attract. At a fixed charge the parts share it in the cheapest way that their counted states allow, which may leave a hole (h⁺) or an electron (e⁻) to the crystal. At a given Fermi level each has its own stable charge, and electrons come and go at that level. A neutral defect is the lowest of its neutral state and its charged ones with their carriers given to the crystal, at the band's edge or self-trapped. Each charge has the lowest sites, shape and spin that were found for it, so a level may join states on unlike sites. Levels are thermodynamic. Stable charges, structures and unlabelled values are HSE06's. A level at or just beyond an edge is of a localised state, and may lie inside the real gap, above all where HSE06's is too narrow. Another functional's values are for the same charges, from its own valence band, and may lie outside its own gap. They're left out where no such state was obtained in it, or its lowest isn't counted. A state isn't counted if a carrier has over 30% of its weight spread on the far half of the atoms, so shallow, hydrogen-like levels are missing, and such a donor or acceptor shows as charged across the gap. Nor is one in which the host breaks down at an extreme charge, by joining its anions with more holes than the parts bring or by further atoms leaving their sites, though most that have a milder charge's shape do count, as do most pairs with v_O at +2. Such states weren't searched in full. A state's energy is its cell's less the perfect cell's, with its electrons exchanged at the valence band's top and no reservoir for its atoms. Its nearest atoms are in Å from its middle. An atom's moment is the spin in its share of the cell, which can be a neighbour's dangling bond's. A small v is a vacancy.", "notes_with_values_in_HSE06_unless_they_name_another_method": ["Some of these results are doubtful; see the notes after them."], "band_gap_eV": {"HSE06": 5.21, "PBE0": 5.97, "r2SCAN": 4.16}, "binding_energies": {"at_fixed_charge": [{"reaction": "Ca_Zr(0) + Ti_Zr(+1) → Ca_Zr–Ti_Zr(+1)", "doubt": "Undecided, since in HSE06 it would move by -0.5 eV with the rearranged states that aren't counted.", "binding_eV": {"HSE06": 0.87, "r2SCAN": 0.88}}, {"reaction": "Ca_Zr(0) + Ti_Zr(0) → Ca_Zr–Ti_Zr(0)", "binding_eV": {"HSE06": 0.51, "PBE0": 0.51, "r2SCAN": 0.51, "r2SCAN_in_the_large_cell": 0.48}}, {"reaction": "Ca_Zr(-2) + Ti_Zr(0) → Ca_Zr–Ti_Zr(-2)", "binding_eV": {"HSE06": 0.35, "PBE0": 0.35, "r2SCAN": 0.29, "r2SCAN_in_the_large_cell": 0.28}}, {"reaction": "Ca_Zr(-2) + Ti_Zr(-1) → Ca_Zr–Ti_Zr(-3)", "binding_eV": {"HSE06": -0.25, "PBE0": -0.25, "r2SCAN": -0.25, "r2SCAN_in_the_large_cell": -0.26}}], "by_fermi_level_in_HSE06": [{"fermi_level": "the host's own trapped hole's", "reaction": "Ca_Zr(0) + Ti_Zr(+2) + e⁻ → Ca_Zr–Ti_Zr(+1)", "doubt": "Undecided, since in HSE06 it would move by -2.0 eV with the rearranged states that aren't counted.", "binding_eV": {"HSE06": 0.81}}, {"fermi_level": "mid-gap", "reaction": "Ca_Zr(-2) + Ti_Zr(0) → Ca_Zr–Ti_Zr(-2)", "binding_eV": {"HSE06": 0.35}}, {"fermi_level": "the conduction band's bottom", "reaction": "Ca_Zr(-2) + Ti_Zr(-2) → Ca_Zr–Ti_Zr(-3) + e⁻", "binding_eV": {"HSE06": -0.35}}], "between_neutral_defects_in_HSE06": {"binding_eV": {"HSE06": 0.51}, "with_their_carriers_in_the_crystal": []}, "further_apart_in_r2SCAN": {"charge": -2, "about": "Some pairings beyond nearest neighbours, on the nearest pair's kinds of site, each relaxed once at its spin, with no search. A negative energy means that it's bound more strongly.", "pairings": [{"sites_apart_Å": 4.56, "energy_above_the_nearest_pair_eV": {"r2SCAN": 0.25}}]}}, "stable_charges_in_HSE06": [1, 0, -2, -3], "charge_transition_levels": [{"transition": "(+1/0)", "above_valence_band_eV": {"HSE06": 0.75, "r2SCAN": 0.14}, "below_conduction_band_in_HSE06_eV": 4.46}, {"transition": "(0/-2)", "above_valence_band_eV": {"HSE06": 1.34, "PBE0": 1.72, "r2SCAN": 0.6, "r2SCAN_in_the_large_cell": 0.6}, "below_conduction_band_in_HSE06_eV": 3.87}, {"transition": "(-2/-3)", "above_valence_band_eV": {"HSE06": 4.31, "PBE0": 4.69, "r2SCAN": 3.89, "r2SCAN_in_the_large_cell": 3.89}, "below_conduction_band_in_HSE06_eV": 0.9}], "levels_of_metastable_charges_between": [{"transition": "(0/-1)", "above_valence_band_eV": {"HSE06": 1.63, "r2SCAN": 0.78}, "below_conduction_band_in_HSE06_eV": 3.58}, {"transition": "(-1/-2)", "above_valence_band_eV": {"HSE06": 1.05, "r2SCAN": 0.41}, "below_conduction_band_in_HSE06_eV": 4.16}], "parts_alone": {"Ca_Zr": {"stable_charges_in_HSE06": [0, -2], "charge_transition_levels": [{"transition": "(0/-2)", "above_valence_band_eV": {"HSE06": 1.26, "PBE0": 1.64, "r2SCAN": 0.49, "r2SCAN_in_the_large_cell": 0.5}, "below_conduction_band_in_HSE06_eV": 3.95}], "levels_of_metastable_charges_between": [{"transition": "(0/-1)", "above_valence_band_eV": {"HSE06": 1.67, "PBE0": 2.05, "r2SCAN": 0.75, "r2SCAN_in_the_large_cell": 0.77}, "below_conduction_band_in_HSE06_eV": 3.54}, {"transition": "(-1/-2)", "above_valence_band_eV": {"HSE06": 0.85, "PBE0": 1.23, "r2SCAN": 0.23, "r2SCAN_in_the_large_cell": 0.24}, "below_conduction_band_in_HSE06_eV": 4.36}]}, "Ti_Zr": {"stable_charges_in_HSE06": [2, 1, 0, -1, -2], "charge_transition_levels": [{"transition": "(+2/+1)", "above_valence_band_eV": {"HSE06": 0.23, "PBE0": 0.61}, "below_conduction_band_in_HSE06_eV": 4.98}, {"transition": "(+1/0)", "above_valence_band_eV": {"HSE06": 0.39, "PBE0": 0.78, "r2SCAN": -0.24}, "below_conduction_band_in_HSE06_eV": 4.82}, {"transition": "(0/-1)", "above_valence_band_eV": {"HSE06": 3.71, "PBE0": 4.09, "r2SCAN": 3.35, "r2SCAN_in_the_large_cell": 3.35}, "below_conduction_band_in_HSE06_eV": 1.5}, {"transition": "(-1/-2)", "above_valence_band_eV": {"HSE06": 5.11, "PBE0": 5.51, "r2SCAN": 4.25, "r2SCAN_in_the_large_cell": 4.25}, "below_conduction_band_in_HSE06_eV": 0.1}]}}, "states": [{"method": "HSE06", "charge": 1, "stable_for_fermi_levels_eV": [0.0, 0.75], "net_spin_μB": 1, "structure": "One Ca lies on a 7-fold site of Zr, with 7 O at 2.21 to 2.46 Å. One O lies between the sites, with 1 O at 1.44 Å, 2 Zr at 2.16 to 2.38 Å and 1 Ca at 2.46 Å. One Ti lies on a 7-fold site of Zr, with 6 O at 1.90 to 2.20 Å. A 3-fold site of O is empty, 1.99 Å from the Ca, 1.52 Å from the O and 2.42 Å from the Ti. Its largest moments, in μB, are 0.79 on O and 0.21 on O.", "energy_eV": {"HSE06": 4062.546}, "of_which_Kumagai_Oba_correction_eV": -0.063, "nearest_atoms": ["Ca -1.59 0.55 -0.43", "O 0.40 -0.35 -1.55", "Ti 1.08 0.22 2.05", "O 0.47 -1.26 -2.67", "O -0.27 -1.07 2.41", "O -0.56 1.12 1.60", "O 1.57 1.63 3.27", "O 2.14 -0.87 0.85", "O 2.01 -0.82 3.49", "Zr 1.39 -2.13 -0.83", "O 1.91 1.73 0.68", "O -0.43 2.32 -1.06", "O -2.40 -0.96 -1.88", "O -2.80 -0.98 0.89", "O -3.17 1.84 0.76", "O -2.82 1.76 -2.07", "Zr 1.76 0.32 -3.40", "O 2.90 -0.87 -1.78", "O 0.02 1.35 -3.72", "O -0.45 -2.98 -1.05", "O 2.43 1.75 -1.99"]}, {"method": "HSE06", "charge": 0, "stable_for_fermi_levels_eV": [0.75, 1.34], "net_spin_μB": 0, "structure": "One Ca lies on a 7-fold site of Zr, with 7 O at 2.22 to 2.47 Å. One O lies between the sites, with 1 O at 1.44 Å, 2 Zr at 2.16 to 2.36 Å and 1 Ca at 2.47 Å. One Ti lies on a 7-fold site of Zr, with 6 O at 1.79 to 2.38 Å. A 3-fold site of O is empty, 1.98 Å from the Ca, 1.55 Å from the O and 2.36 Å from the Ti.", "energy_eV": {"HSE06": 4063.292}, "of_which_Kumagai_Oba_correction_eV": 0, "nearest_atoms": ["Ca -1.52 0.55 -0.41", "O 0.45 -0.36 -1.58", "Ti 0.90 0.26 2.06", "O 0.53 -1.29 -2.68", "O -0.55 1.19 1.61", "O -0.22 -1.23 2.51", "O 1.58 1.62 3.26", "O 2.07 -0.84 0.84", "Zr 1.44 -2.12 -0.82", "O 2.05 -0.85 3.52", "O -0.36 2.30 -1.10", "O -2.35 -0.98 -1.87", "O -3.14 1.79 0.73", "Zr 1.81 0.29 -3.40", "O -2.74 -1.01 0.90", "O 2.03 1.80 0.64", "O -2.76 1.74 -2.08", "O 2.96 -0.89 -1.77", "O 0.08 1.33 -3.74", "O -0.41 -2.98 -1.03", "O 2.49 1.72 -2.00"], "next_state_found": {"method": "HSE06", "higher_by_eV": {"HSE06": 0.05}, "net_spin_μB": 0, "structure": "One Ca lies on a 7-fold site of Zr, with 7 O at 2.22 to 2.37 Å. One O lies between the sites, with 1 O at 1.44 Å, 2 Zr at 2.29 to 2.41 Å and 1 Ca at 2.31 Å. One Ti lies on a 7-fold site of Zr, with 6 O at 1.89 to 2.44 Å. A 3-fold site of O is empty, 2.14 Å from the Ca, 1.47 Å from the O and 2.36 Å from the Ti."}}, {"method": "HSE06", "charge": -1, "stable_for_fermi_levels_eV": null, "net_spin_μB": 1, "structure": "One Ca lies on a 7-fold site of Zr, with 7 O at 2.20 to 2.57 Å. One Ti lies on a 7-fold site of Zr, with 6 O at 1.84 to 2.15 Å. Those two atoms are 3.91 Å apart. Its largest moments, in μB, are 0.58 on O and 0.39 on O.", "energy_eV": {"HSE06": 4064.92}, "of_which_Kumagai_Oba_correction_eV": 0.198}, {"method": "HSE06", "charge": -2, "stable_for_fermi_levels_eV": [1.34, 4.31], "net_spin_μB": 0, "structure": "One Ca lies on a 7-fold site of Zr, with 7 O at 2.22 to 2.44 Å. One Ti lies on a 7-fold site of Zr, with 6 O at 1.76 to 2.30 Å. Those two atoms are 3.78 Å apart.", "energy_eV": {"HSE06": 4065.966}, "of_which_Kumagai_Oba_correction_eV": 0.547, "nearest_atoms": ["Ca -1.37 1.28 0.26", "Ti 1.37 -1.28 -0.26", "O 0.56 0.03 0.60", "O -0.17 -2.37 -0.49", "O 0.72 -0.61 -2.03", "O 2.15 -2.58 1.16", "O 2.98 -0.19 -1.07", "O -0.18 2.98 -0.52", "O -2.17 -0.24 -1.24", "O -0.56 2.06 2.26", "O 2.61 -2.83 -1.41", "O -2.62 -0.29 1.54", "O -3.07 2.54 1.34", "O -2.62 2.49 -1.46", "O 2.83 -0.03 1.67"], "next_state_found": {"method": "HSE06", "higher_by_eV": {"HSE06": 0.1}, "net_spin_μB": 0, "structure": "One Ca lies on a 7-fold site of Zr, with 7 O at 2.20 to 2.39 Å. One Ti lies on a 7-fold site of Zr, with 7 O at 1.76 to 2.49 Å. Those two atoms are 3.90 Å apart."}}, {"method": "HSE06", "charge": -3, "stable_for_fermi_levels_eV": [4.31, 5.21], "net_spin_μB": 1, "structure": "One Ca lies on a 7-fold site of Zr, with 7 O at 2.22 to 2.45 Å. One Ti lies on a 7-fold site of Zr, with 7 O at 1.88 to 2.59 Å. Those two atoms are 3.81 Å apart. Its largest moments, in μB, are 0.89 on Ti.", "energy_eV": {"HSE06": 4070.273}, "of_which_Kumagai_Oba_correction_eV": 1.056, "nearest_atoms": ["Ca 1.40 -1.27 -0.25", "Ti -1.40 1.27 0.25", "O -0.51 -0.15 -0.62", "O 0.25 2.43 0.51", "O -0.69 0.60 2.08", "O -3.04 0.15 1.16", "O 0.22 -2.99 0.52", "O -2.14 2.73 -1.26", "O 2.21 0.24 1.25", "O -2.58 2.85 1.41", "O 0.62 -2.06 -2.28", "O 2.66 0.31 -1.53", "O 3.12 -2.54 -1.33", "O 2.66 -2.47 1.47", "O -2.80 0.12 -1.60"], "next_state_found": {"method": "HSE06", "higher_by_eV": {"HSE06": 0.04}, "net_spin_μB": 1, "structure": "One Ca lies on a 7-fold site of Zr, with 7 O at 2.21 to 2.43 Å. One Ti lies on a 7-fold site of Zr, with 7 O at 2.05 to 2.40 Å. Those two atoms are 4.03 Å apart. Its largest moments, in μB, are 0.89 on Ti."}}, {"method": "HSE06", "charge": -4, "stable_for_fermi_levels_eV": null, "net_spin_μB": 2, "structure": "One Ti lies on a 7-fold site of Zr, with 7 O at 2.16 to 2.32 Å. One Ca lies on a 7-fold site of Zr, with 7 O at 2.21 to 2.42 Å. Those two atoms are 3.99 Å apart. Its largest moments, in μB, are 1.57 on Ti.", "energy_eV": {"HSE06": 4075.753}, "of_which_Kumagai_Oba_correction_eV": 1.717}, {"method": "HSE06", "charge": -5, "stable_for_fermi_levels_eV": null, "net_spin_μB": 1, "structure": "One Ti lies between the sites, with 5 O at 1.96 to 2.20 Å. One Ca lies on a 7-fold site of Zr, with 7 O at 2.20 to 2.45 Å. A 7-fold site of Zr is empty, 1.66 Å from the Ti and 5.33 Å from the Ca. Those two atoms are 4.07 Å apart. Its largest moments, in μB, are 0.96 on Ti.", "energy_eV": {"HSE06": 4082.336}, "of_which_Kumagai_Oba_correction_eV": 2.316}], "search": {"charges_tried": [-6, -5, -4, -3, -2, -1, 0, 1, 2], "r2SCAN_relaxations_in_the_small_cell": 622, "r2SCAN_relaxations_in_the_main_cell": 68, "HSE06_relaxations": 44}, "host_crystal": {"lattice": "relaxed in r²SCAN", "primitive_cell_Å": ["5.1540 0.0000 -0.0098", "0.0000 5.2256 0.0000", "-0.8618 0.0000 5.2606"], "atoms_Å": ["Zr 0.9036 0.2201 1.5249", "Zr 3.3885 5.0055 3.7259", "Zr 3.8195 2.8328 1.0956", "Zr 0.4727 2.3927 4.1552", "O -0.1904 3.8812 2.7459", "O 4.4826 1.3444 2.5049", "O 4.0516 1.2684 5.1352", "O 0.2405 3.9572 0.1156", "O 1.6574 0.8734 3.4432", "O 2.6348 4.3522 1.8076", "O 2.2039 3.4861 4.4379", "O 2.0883 1.7394 0.8129"], "static_permittivity_in_r2SCAN_xx_yy_zz": [22.5, 21.0, 16.8], "supercells": {"small": {"atoms": 72, "nearest_image_Å": 9.6}, "main": {"atoms": 144, "nearest_image_Å": 12.5, "matrix": [[-1, -2, -1], [1, -2, 1], [-2, 1, 1]], "k_point": [0.23, -0.23, 0.208]}, "large": {"atoms": 288, "nearest_image_Å": 16}}}, "notes_on_the_results": {"notes_with_values_in_HSE06_unless_they_name_another_method": ["Ca_Zr–Ti_Zr(+1) has more of the host's atoms off their sites than at -2, so its further carriers may be held by the rearranged host as much as by the defect.", "Ca_Zr–Ti_Zr(+1) wasn't searched in full, and its shape wasn't carried to further charges.", "Ca_Zr–Ti_Zr(0) has more of the host's atoms off their sites than at -2, so its further carriers may be held by the rearranged host as much as by the defect.", "Ca_Zr–Ti_Zr(+2) has a state in which atoms of the host have joined or left their sites to take the further holes, which isn't counted. It would lie under the less positive charges for a Fermi level below 0.58 eV.", "Ca_Zr(0) has more of the host's atoms off their sites than at -2, so its further carriers may be held by the rearranged host as much as by the defect.", "Ca_Zr(+1) has a state in which atoms of the host have joined or left their sites to take the further holes, which isn't counted. It would lie under the less positive charges for a Fermi level below 0.85 eV.", "Ca_Zr(+2) has a state in which atoms of the host have joined or left their sites to take the further holes, which isn't counted. It would lie under the less positive charges for a Fermi level below 0.83 eV.", "Ti_Zr(+2) has a state in which atoms of the host have joined or left their sites to take the further holes, which isn't counted. It would lie under the less positive charges for a Fermi level below 0.83 eV. The state that is given lies 1.04 eV above it.", "Ti_Zr(+3) has a state in which atoms of the host have joined or left their sites to take the further holes, which isn't counted. It would lie under the less positive charges for a Fermi level below 0.62 eV.", "In HSE06 the host traps a hole by itself, 0.17 eV from the band's edge, so a further one that a defect holds no more than 0.05 eV deeper isn't counted."]}, "run_times": ["search of many r²SCAN relaxations, four at a time, in the small cell, 12 runs (72 atoms): 842 to 2,345 s each on 16 vCPUs (AMD EPYC).", "r²SCAN relaxation, in the main cell, 70 runs: 39 to 535 s each on 8 vCPUs (AMD EPYC, Intel Xeon).", "HSE06 band edges, in the primitive cell (12 atoms): 15 s on 32 vCPUs (AMD EPYC).", "r²SCAN band edges, in the primitive cell, 2 runs (12 atoms): 4 to 33 s each on 32 vCPUs (AMD EPYC).", "HSE06 relaxation, in the main cell, 45 runs: 6 to 40 s each on one H100.", "r²SCAN relaxation, in the large cell, 4 runs: 4 to 10 s each on one H100.", "PBE0 relaxation, in the main cell, 4 runs: 5 to 10 s each on one H100.", "PBE0 band edges, in the primitive cell (12 atoms): 13 s on 32 vCPUs (AMD EPYC)."]}